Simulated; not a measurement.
{"formula": "NbNi12Ge3", "space_group": "P4/mmm", "property": "Bader charges", "method": {"name": "r²SCAN, with Bader's analysis of the density", "program": "our DFT code", "known_error": "In our tests on over 100 crystals, our DFT code's and VASP's mean charges of an element differed by 0.01 e in the median, and by about 0.3 e at most, in perchlorates, where our DFT code's match a calculation with all the electrons."}, "notes": ["Sites are numbered by element in the order of the structure's list, and are given only where an element's atoms differ by 0.05 e or more.", "A Bader charge is not an oxidation state: in a salt it's usually smaller, and in an alloy it also counts how the atoms share the space.", "Our own script averages the atoms' charges, and gives any maximum of the density on a bond between two like atoms of a non-metal or metalloid to those atoms.", "Electrons between the atoms, as in an electride, count as an atom's unless the density has a maximum there."], "values": {"mean_charges_e": {"Nb": 1.29, "Ni": -0.15, "Ge": 0.19}, "charges_of_unlike_sites_e": {"Ni1": -0.41, "Ni2": -0.06, "Ni3": -0.07, "Ni4": -0.23, "Ni5": -0.07}, "mean_basin_volumes_Å3": {"Nb": 11.9, "Ni": 10.9, "Ge": 12.6}}, "structure": {"cell": {"a": 3.568, "c": 14.183}, "sites": [["Nb", "1a", 0, 0, 0], ["Ni", "1c", 0.5, 0.5, 0], ["Ni", "1d", 0.5, 0.5, 0.5], ["Ni", "2h", 0.5, 0.5, 0.2526], ["Ni", "4i", 0, 0.5, 0.1286], ["Ni", "4i", 0, 0.5, 0.3764], ["Ge", "1b", 0, 0, 0.5], ["Ge", "2g", 0, 0, 0.2558]], "relaxed_in": "r²SCAN", "starting_structure": "a calculated one from the Alexandria database"}, "ground_state": {"method": "r²SCAN", "program": "our DFT code", "energy_above_hull_meV_per_atom": 5, "magnetic_order": "none"}, "run_times": {"this_property": ["Our DFT code, r²SCAN single point with Bader charges (16 atoms, 1,176 k-points): 28 s on 16 vCPUs (AMD EPYC)."]}}